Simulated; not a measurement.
{"formula": "ScVIr2Sb2", "space_group": "Pmn2_1", "property": "Mössbauer parameters", "of": {"nucleus": "121Sb"}, "method": {"name": "r²SCAN", "program": "dft", "known_error": "In our tests its isomer shifts missed 16 measured ones by 0.5 mm/s on average, and its quadrupole couplings missed 83 measured ones of various elements, three of them Sb's, by 10% in the median."}, "notes": ["The parameters are for atoms at rest. Velocities are for the γ ray of 37.13 keV. The coupling is eQVzz, for the ground level's tabulated quadrupole moment Q of −543 mb (Stone, IAEA, INDC(NDS)-0833, 2021). A site's number counts its element's sites in the structure's order.", "The isomer shift is against InSb, from the density at the nucleus by a straight line that is fitted to the measured shifts of 16 sites. In our tests that line put InSb itself at +0.47 mm/s, and not at zero. How well it ranks similar crystals hasn't been tested.", "Spin–orbit coupling is left out, which can move the gradients at and beside Ir and Sb. In our tests it moved some heavy elements' by next to nothing, and Bi's in Bi₂Se₃ by over half."], "caution": "The crystal's structure or ground state is in some doubt; see the notes after the results.", "structure": {"cell": {"a": 4.385, "b": 8.698, "c": 6.157}, "sites": [["Sc", "2a", 0, 0.1258, 0], ["V", "2a", 0, 0.6212, 0.0227], ["Ir", "2a", 0, 0.3887, 0.2795], ["Ir", "2a", 0, 0.8547, 0.2392], ["Sb", "2a", 0, 0.1217, 0.4952], ["Sb", "2a", 0, 0.6285, 0.531]], "relaxed_in": "r²SCAN", "starting_structure": "a calculated one from the Open Quantum Materials Database"}, "values": {"sites": {"Sb1": {"isomer_shift_mm_per_s": 2.54, "quadrupole_coupling_mm_per_s": 1.71, "Vzz_1e21_V_per_m2": -3.9, "asymmetry": 0.72, "Vzz_axis": "at 56° to its shortest bond (to Ir)"}, "Sb2": {"isomer_shift_mm_per_s": 2.82, "quadrupole_coupling_mm_per_s": -1.1, "Vzz_1e21_V_per_m2": 2.51, "asymmetry": 0.75, "Vzz_axis": "at 47° to its shortest bond (to Ir)"}}, "mean_isomer_shift_mm_per_s": 2.68}, "ground_state": {"method": "r²SCAN", "program": "dft", "energy_above_hull_meV_per_atom": 0, "magnetic_order": "none"}, "notes_on_the_results": {"notes": ["By Löwdin's projections, Sb1's valence shell holds 1.56 s and 3.70 p electrons, of which the p orbital along the axis of Vzz holds 1.25 electrons, and the two across it 1.23 each on average; Sb2's valence shell holds 1.56 s and 3.64 p electrons, of which the p orbital along the axis of Vzz holds 1.20 electrons, and the two across it 1.22 each on average. These counts move charge from anions to cations, so they compare only between sites with like neighbours, and to about 0.03 electron. In our tests an imbalance of under 0.2 electron followed the gradient poorly. In a few test crystals an s electron was worth about −19 mm/s of shift, and a p electron +1.", "The remaining notes are on the crystal's structure and ground state.", "In r²SCAN, a gap as narrow as this crystal's is often half the real one, or less."]}, "run_times": {"this_property": ["r²SCAN single point with electric field gradients (12 atoms, 180 k-points): 39 s on 4 vCPUs (AMD EPYC).", "r²SCAN single point (12 atoms, 180 k-points): 52 s on 4 vCPUs (AMD EPYC).", "Together these used 6.1 vCPU-minutes."]}}